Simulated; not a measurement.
{"formula": "Li4Sn3S8", "space_group": "R-3m", "property": "relaxed structure and formation energy", "method": {"name": "r²SCAN", "program": "dft", "known_error": "On compounds other than oxides and halides in our tests, it missed measured formation enthalpies by 0.06 eV per atom and volumes by 1.6% on average. Its competing phases and elements may have used any of our builds. Put on one zero, their energies agreed within 0.13 meV per atom in nine of ten, but about one magnetic run in fifty ended in another state."}, "notes": ["A learned potential took the relaxation's first steps, and DFT finished it. No distortion of lower symmetry was looked for, except any that an order of spins or orbitals brings, so the crystal may be unstable against one.", "The values with spin–orbit coupling rest on a further run, with no atom moved. All the others leave it out.", "The hull is built from a list of measured and predicted phases of these elements, in the same method. Most of those were relaxed by a learned potential and then loosely by DFT, which in a few left the potential's cell as it was.", "A label such as Li1 counts that element's sites, in the structure's order.", "The formation energy is relative to bcc Li, grey Sn and orthorhombic S₈.", "Our list of phases has no other structure of this formula, so none was compared.", "The gap in r²SCAN is typically 20 to 30% too narrow, by our tests."], "values": {"formation_energy_eV_per_atom": -0.927, "energy_above_hull_meV_per_atom": 13, "cohesive_energy_eV_per_atom": 3.58, "band_gap_eV": 1.29, "gap_is_direct": false, "least_direct_gap_eV": 1.35, "density_g_per_cm3": 3.49, "volume_Å3_per_atom": 20.32, "magnetic_order": "none", "formation_energy_with_spin_orbit_eV_per_atom": -0.924, "band_gap_with_spin_orbit_eV": 1.29, "least_direct_gap_with_spin_orbit_eV": 1.35, "dimensions_of_bonding": 3, "is_polar": false, "nearest_neighbours_Å": {"Li–S": 2.4, "Sn–S": 2.55, "Li–Li": 2.58}, "neighbours": {"Li1": "6 S at 2.71 Å [LiS₆ octahedron, angles 82 to 98°]", "Li2": "2 Li at 2.58 Å and 6 S at 2.65 Å [LiS₆ octahedron]", "Li3": "4 S (1 at 2.40 and 3 at 2.48 Å) and 1 Li at 2.58 Å [LiS₄ tetrahedron, angles 101 to 117°]", "Sn": "6 S (4 at 2.55 and 2 at 2.59 Å) [SnS₆ octahedron]", "S1": "1 Li at 2.40 Å and 3 Sn at 2.59 Å", "S2": "3 Li (1 at 2.48, 1 at 2.65 and 1 at 2.71 Å) and 2 Sn at 2.55 Å"}, "shortest_distances_of_other_pairs_Å": {"Li–Sn": 3.7, "Sn–Sn": 3.7}, "lowest_mixture_of_other_formulas": [{"formula": "Li2SnS3", "space_group": "Cc", "share_of_atoms": 0.8, "formation_energy_eV_per_atom": -1.052, "structure_is_by_analogy": true}, {"formula": "SnS2", "space_group": "P-3m1", "share_of_atoms": 0.2, "formation_energy_eV_per_atom": -0.492, "structure_is_from": "the Materials Project"}], "energy_above_that_mixture_meV_per_atom": 13}, "structure": {"cell": {"a": 7.394, "c": 19.313}, "sites": [["Li", "3a", 0, 0, 0], ["Li", "3b", 0, 0, 0.5], ["Li", "6c", 0, 0, 0.3666], ["Sn", "9d", 0.5, 0, 0.5], ["S", "6c", 0, 0, 0.2422], ["S", "18h", 0.1605, 0.8395, 0.0911]], "relaxed_in": "r²SCAN", "before_relaxation": {"source": "a calculated one from the Alexandria database", "space_group": "R-3m", "cell": {"a": 7.443, "c": 19.468}, "sites": [["Li", "3a", 0, 0, 0], ["Li", "3b", 0, 0, 0.5], ["Li", "6c", 0, 0, 0.3667], ["Sn", "9d", 0.5, 0, 0.5], ["S", "6c", 0, 0, 0.2424], ["S", "18h", 0.1605, 0.8395, 0.0909]]}}, "notes_on_the_results": {"notes": ["Through its 6 S, Li1 shares edges with 6 Sn, and corners with 12 Li (Li–S–Li 113 to 173°). Through its 6 S, Li2 shares faces with 2 Li, edges with 6 Sn, and corners with 6 Li (Li–S–Li 173°). Through its 4 S, Li3 shares a face with 1 Li, and corners with 3 Li (Li–S–Li 113°) and 9 Sn. Through its 6 S, Sn shares edges with 4 Li and 4 Sn, and corners with 6 Li.", "The Li₂SnS₃ in the mixture lies 8 meV per atom below a measured form, which is in space group C2/c (COD 4002128).", "The relaxed crystal is itself among the listed phases, one from Alexandria.", "No moments survive from a start with parallel spins.", "The band gap is indirect, from a point near k = (0, 0.33, 0.67) to Γ. The least direct gap lies at Γ. Here k is in the reciprocal axes of the conventional cell."]}, "run_times": {"relaxation_and_ground_state": ["The learned potential PET-MAD, first guess at the structure, which DFT may not use (15 atoms): 11 s on 4 vCPUs (AMD EPYC).", "r²SCAN single point, 3 runs (15 atoms): from 6 s (25 k-points) to 11 s (5×5×5 k-mesh) on 4 vCPUs, summing to 26 s.", "r²SCAN relaxation (15 atoms, 3×3×3 k-mesh, 5 steps): 10 s on 4 vCPUs (AMD EPYC).", "r²SCAN single point with band energies, 2 runs (15 atoms, 3×3×3 k-mesh): 8 s (bands at 14 k-points) and 11 s (bands at 33 k-points) on 4 vCPUs (Intel Xeon).", "r²SCAN+SOC single point with band energies (15 atoms, 25 k-points, bands at 11 k-points): 9 s on 16 vCPUs (AMD EPYC).", "Together these used 6.8 vCPU-minutes."]}}